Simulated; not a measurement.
{"formula": "KMnScTe3", "space_group": "Cmcm", "property": "band gap", "method": {"name": "HSE06, without phonons or spin–orbit coupling, but for the values that name the coupling", "program": "dft", "known_error": "In our tests on eight chalcogenides of divalent manganese, HSE06 missed the measured gap by 0.3 eV on average, and was about 1 eV too narrow in the one oxide."}, "notes": ["Whether the gap is direct is judged in the zone of the magnetic cell, which is twice as large as the crystal's primitive cell and folds its bands.", "That is with the moments along c, and is only an estimate, since a magnet's band edges may be other states in the two methods.", "The remaining notes are on the crystal's structure and ground state.", "r²SCAN+rVV10 can choose the wrong magnetic order, or give one to a crystal that really has none."], "caution": "The crystal's structure or ground state is in some doubt; see the notes after the results.", "values": {"band_gap_eV": 1.85, "gap_type": "indirect", "least_direct_gap_eV": 1.9, "band_gap_with_spin_orbit_eV": 1.69}, "structure": {"cell": {"a": 4.251, "b": 15.453, "c": 11.229}, "sites": [["K", "4c", 0, 0.2484, 0.25], ["Mn", "4c", 0, 0.5368, 0.25], ["Sc", "4a", 0, 0, 0], ["Te", "4c", 0, 0.9297, 0.25], ["Te", "8f", 0, 0.3716, 0.5495]], "relaxed_in": "r²SCAN+rVV10", "starting_structure": "a calculated one from the Alexandria database"}, "ground_state": {"method": "r²SCAN+rVV10", "program": "dft", "energy_above_hull_meV_per_atom": 0, "band_gap_eV": 1.32, "band_gap_with_spin_orbit_eV": 1.16, "magnetic_order": "antiferromagnetic"}, "notes_on_the_results": {"notes": ["The gap with spin–orbit coupling is HSE06's, less the 0.16 eV that the coupling takes from the gap in r²SCAN+rVV10 on this structure.", "The remaining notes are on the crystal's structure and ground state.", "The ground state's band edges weren't searched for again with spin–orbit coupling, so its gap with that may be too wide."]}, "run_times": {"this_property": ["HSE06 single point with band energies (24 atoms, 12 k-points, bands at 7 k-points, spin-polarised): 81 s on 32 vCPUs (Intel Xeon)."]}}